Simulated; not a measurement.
{"formula": "FeH2P2O7", "space_group": "C2/c", "property": "phonon spectrum", "method": {"name": "harmonic phonons by finite displacements in r²SCAN+U", "program": "The DFT code for the forces and phonopy 4.13 for the interpolation, with our own scripts for the force constants and sums", "known_error": "In our tests of r²SCAN on magnetic insulators, mostly with a U, the highest optical frequency at Γ, without any longitudinal shift, was typically 1% from the measured one and at worst 35% (17 crystals), and the entropy, which lacks the spins' part, up to 22% too low (4)."}, "notes": ["The force constants are from frozen waves at 6 distinct wavevectors, on a superlattice that is at least 10 Å across.", "The LO–TO splitting is from Born charges and ε∞ found by perturbation theory with PBEsol+U, on the crystal as relaxed in PBEsol+U, with a U of 3.5 eV on Fe, so the longitudinal modes and the highest frequency are less sure than the rest.", "The optical frequencies at Γ are without the shift of the longitudinal modes.", "The sums over the modes are given whether or not the crystal survives to each temperature, and leave out anharmonicity, thermal expansion and the spins' part.", "An instability between the calculated wavevectors could be missed, as could a weak one to a uniform strain.", "The Debye temperature is that of a Debye spectrum with the same mean frequency, and can lie far from the usual one, which rests on the sound waves.", "The dispersion's lines are in the reciprocal axes of the conventional cell, and run from Γ up to the wave that doubles the primitive cell. A point with * is interpolated, which is least sure for the lowest branches, and can make a real mode imaginary. At ζ = 0 the longitudinal modes have their shift for that direction.", "Wavevectors q are in the reciprocal axes of the conventional cell.", "The remaining notes are on the crystal's structure and ground state.", "In our tests on oxides, the gap in r²SCAN with a U missed measured ones by 0.5 eV on average, and was about as often too wide as too narrow.", "r²SCAN+U can choose the wrong magnetic order, or give one to a crystal that really has none."], "structure": {"cell": {"a": 7.083, "b": 7.772, "c": 9.314, "beta": 101.14}, "sites": [["Fe", "4a", 0, 0, 0], ["H", "8f", 0.1978, 0.2974, 0.1388], ["P", "8f", 0.1697, 0.3739, 0.6865], ["O", "4e", 0, 0.5341, 0.25], ["O", "8f", 0.0955, 0.216, 0.6046], ["O", "8f", 0.177, 0.1758, 0.1725], ["O", "8f", 0.2486, 0.0138, 0.8945]], "relaxed_in": "r²SCAN+U (U = 2.5 eV on Fe)", "starting_structure": "a guess, made by putting other elements into another crystal's structure, and relaxing or resizing it with learned potentials"}, "values": {"has_imaginary_modes": false, "highest_frequency_cm-1": 2935, "optical_frequencies_at_gamma_cm-1": [99, 101, 119, 119, 129, 142, 145, 150, 159, 160, 163, 176, 184, 187, 189, 190, 202, 235, 274, 285, 294, 309, 337, 353, 371, 384, 393, 398, 401, 451, 452, 468, 471, 481, 487, 522, 540, 560, 570, 580, 582, 739, 740, 876, 882, 909, 920, 923, 936, 943, 960, 972, 980, 1103, 1105, 1113, 1162, 1208, 1212, 1218, 1226, 1285, 1295, 1304, 1313, 2737, 2747, 2795, 2802], "highest_longitudinal_frequency_at_gamma_cm-1": 2935, "frequencies_at_zone_boundary_cm-1": {"q = (0, 0, 1/2)": [59, 59, 70, 70, 100, 100, 126, 126, 139, 139, 140, 140, 165, 165, 185, 185, 196, 196, 205, 205, 251, 251, 299, 299, 323, 323, 364, 364, 389, 389, 402, 402, 458, 458, 469, 469, 484, 484, 534, 534, 570, 570, 582, 582, 740, 740, 880, 880, 915, 915, 924, 924, 962, 962, 981, 981, 1109, 1109, 1164, 1164, 1211, 1211, 1225, 1225, 1295, 1295, 1312, 1312, 2742, 2742, 2806, 2806], "q = (1/2, 1/2, 0)": [78, 87, 98, 106, 112, 116, 118, 128, 134, 155, 156, 159, 162, 166, 189, 191, 191, 201, 222, 223, 231, 243, 272, 288, 290, 316, 348, 356, 394, 397, 406, 408, 458, 458, 466, 483, 491, 502, 522, 538, 544, 564, 579, 581, 744, 746, 894, 901, 902, 916, 934, 936, 950, 961, 978, 1000, 1087, 1107, 1116, 1128, 1208, 1215, 1222, 1256, 1298, 1300, 1316, 1353, 2769, 2779, 2806, 2827], "q = (1/2, 1/2, 1/2)": [81, 83, 93, 101, 102, 123, 130, 134, 141, 148, 151, 154, 164, 169, 182, 183, 203, 207, 217, 218, 236, 247, 273, 275, 301, 313, 347, 357, 394, 397, 406, 408, 457, 459, 469, 480, 493, 496, 526, 538, 542, 561, 578, 586, 744, 747, 895, 898, 903, 919, 924, 940, 951, 961, 983, 997, 1090, 1104, 1122, 1123, 1208, 1213, 1226, 1258, 1285, 1303, 1332, 1340, 2769, 2783, 2800, 2825], "q = (1, 0, 0)": [87, 89, 93, 106, 121, 125, 126, 131, 142, 144, 148, 166, 168, 175, 177, 187, 193, 198, 201, 208, 246, 268, 284, 290, 309, 331, 333, 346, 391, 400, 401, 401, 459, 467, 483, 488, 499, 501, 518, 520, 536, 548, 562, 568, 744, 766, 898, 899, 902, 904, 925, 947, 969, 982, 986, 990, 1065, 1067, 1125, 1148, 1220, 1222, 1231, 1249, 1276, 1305, 1305, 1353, 2734, 2757, 2827, 2863], "q = (1, 0, 1/2)": [88, 88, 112, 112, 114, 114, 129, 129, 134, 134, 154, 154, 182, 182, 184, 184, 194, 194, 206, 206, 252, 252, 285, 285, 323, 323, 340, 340, 396, 396, 400, 400, 464, 464, 482, 482, 502, 502, 519, 519, 542, 542, 566, 566, 754, 754, 898, 898, 903, 903, 935, 935, 975, 975, 990, 990, 1065, 1065, 1137, 1137, 1222, 1222, 1234, 1234, 1293, 1293, 1333, 1333, 2743, 2743, 2847, 2847]}, "dispersion_cm-1": {"(ζ, 0, 0)": {"ζ = 0": [0, 0, 0, 99, 101, 119, 120, 129, 144, 145, 150, 159, 163, 164, 176, 184, 187, 189, 202, 205, 239, 274, 285, 308, 309, 337, 353, 375, 384, 396, 398, 401, 451, 464, 468, 471, 481, 487, 535, 540, 570, 571, 580, 582, 739, 740, 876, 898, 920, 923, 936, 942, 943, 972, 980, 1002, 1104, 1105, 1113, 1162, 1208, 1218, 1220, 1226, 1285, 1304, 1313, 1326, 2737, 2747, 2795, 2802], "ζ = 1/2*": [69, 78, 92, 105, 110, 124, 130, 133, 139, 144, 151, 157, 166, 176, 177, 184, 186, 191, 195, 205, 249, 260, 267, 289, 312, 314, 357, 359, 389, 394, 400, 411, 454, 455, 481, 484, 488, 491, 528, 538, 553, 559, 575, 577, 741, 752, 894, 899, 910, 911, 930, 954, 956, 959, 987, 1006, 1081, 1086, 1123, 1157, 1210, 1215, 1224, 1243, 1291, 1294, 1311, 1341, 2735, 2751, 2809, 2828], "ζ = 1": [87, 89, 93, 106, 121, 125, 126, 131, 142, 144, 148, 166, 168, 175, 177, 187, 193, 198, 201, 208, 246, 268, 284, 290, 309, 331, 333, 346, 391, 400, 401, 401, 459, 467, 483, 488, 499, 501, 518, 520, 536, 548, 562, 568, 744, 766, 898, 899, 902, 904, 925, 947, 969, 982, 986, 990, 1065, 1067, 1125, 1148, 1220, 1222, 1231, 1249, 1276, 1305, 1305, 1353, 2734, 2757, 2827, 2863]}, "(0, ζ, 0)": {"ζ = 0": [0, 0, 0, 99, 101, 119, 129, 129, 142, 145, 151, 159, 160, 163, 176, 184, 189, 190, 194, 213, 235, 281, 285, 294, 309, 342, 353, 371, 384, 393, 401, 434, 451, 452, 468, 472, 481, 490, 522, 540, 560, 570, 580, 583, 740, 753, 876, 882, 909, 923, 926, 936, 943, 960, 972, 980, 1103, 1105, 1124, 1162, 1208, 1212, 1218, 1262, 1285, 1295, 1313, 1363, 2737, 2795, 2802, 2935], "ζ = 1/2*": [61, 71, 95, 104, 112, 117, 122, 128, 137, 144, 153, 153, 165, 177, 182, 188, 195, 210, 212, 228, 238, 254, 277, 289, 307, 322, 345, 356, 387, 396, 405, 419, 456, 469, 469, 478, 480, 499, 515, 527, 548, 565, 572, 574, 745, 759, 887, 893, 905, 909, 928, 937, 953, 973, 976, 986, 1083, 1102, 1116, 1137, 1203, 1216, 1248, 1250, 1291, 1300, 1311, 1359, 2764, 2787, 2789, 2902], "ζ = 1": [87, 89, 93, 106, 121, 125, 126, 131, 142, 144, 148, 166, 168, 175, 177, 187, 193, 198, 201, 208, 246, 268, 284, 290, 309, 331, 333, 346, 391, 400, 401, 401, 459, 467, 483, 488, 499, 501, 518, 520, 536, 548, 562, 568, 744, 766, 898, 899, 902, 904, 925, 947, 969, 982, 986, 990, 1065, 1067, 1125, 1148, 1220, 1222, 1231, 1249, 1276, 1305, 1305, 1353, 2734, 2757, 2827, 2863]}, "(0, 0, ζ)": {"ζ = 0": [0, 0, 0, 99, 101, 119, 120, 129, 142, 145, 150, 159, 163, 172, 176, 184, 187, 189, 202, 203, 237, 274, 285, 309, 313, 337, 353, 376, 384, 394, 398, 401, 451, 464, 468, 471, 481, 487, 527, 540, 570, 571, 580, 582, 739, 740, 876, 885, 909, 920, 923, 936, 943, 972, 980, 980, 1105, 1113, 1161, 1162, 1208, 1218, 1223, 1226, 1285, 1304, 1307, 1313, 2737, 2747, 2795, 2817], "ζ = 1/4*": [34, 34, 46, 91, 97, 122, 123, 126, 134, 135, 150, 153, 161, 170, 181, 186, 191, 192, 203, 205, 240, 266, 291, 305, 317, 332, 357, 372, 386, 392, 399, 402, 453, 462, 468, 470, 482, 486, 529, 538, 570, 570, 580, 582, 739, 740, 877, 883, 911, 919, 923, 929, 952, 969, 980, 981, 1106, 1111, 1163, 1163, 1209, 1215, 1224, 1226, 1288, 1302, 1309, 1313, 2739, 2745, 2798, 2814], "ζ = 1/2": [59, 59, 70, 70, 100, 100, 126, 126, 139, 139, 140, 140, 165, 165, 185, 185, 196, 196, 205, 205, 251, 251, 299, 299, 323, 323, 364, 364, 389, 389, 402, 402, 458, 458, 469, 469, 484, 484, 534, 534, 570, 570, 582, 582, 740, 740, 880, 880, 915, 915, 924, 924, 962, 962, 981, 981, 1109, 1109, 1164, 1164, 1211, 1211, 1225, 1225, 1295, 1295, 1312, 1312, 2742, 2742, 2806, 2806]}}, "density_of_states": {"bin_width_cm-1": 200, "percent_of_modes": [24, 17, 19, 3, 14, 6, 11, 0, 0, 0, 0, 0, 0, 3, 3]}, "mean_frequency_cm-1": 691, "mean_frequency_by_element_cm-1": {"Fe": 196, "H": 1586, "P": 640, "O": 520}, "debye_temperature_of_the_mean_frequency_K": 1325, "widest_gap_cm-1": 1371, "branch_groups": [{"branches": 32, "range_cm-1": [0, 434], "kinetic_energy_percent": {"O": 68, "Fe": 18, "P": 12}}, {"branches": 6, "range_cm-1": [449, 505], "kinetic_energy_percent": {"O": 75, "P": 20}}, {"branches": 6, "range_cm-1": [515, 586], "kinetic_energy_percent": {"O": 68, "P": 28}}, {"branches": 2, "range_cm-1": [739, 766], "kinetic_energy_percent": {"O": 55, "P": 41}}, {"branches": 10, "range_cm-1": [876, 1023], "kinetic_energy_percent": {"O": 46, "H": 38, "P": 16}}, {"branches": 4, "range_cm-1": [1065, 1173], "kinetic_energy_percent": {"O": 70, "P": 27}}, {"branches": 4, "range_cm-1": [1199, 1262], "kinetic_energy_percent": {"O": 51, "P": 27, "H": 22}}, {"branches": 4, "range_cm-1": [1276, 1363], "kinetic_energy_percent": {"H": 69, "O": 17, "P": 14}}, {"branches": 4, "range_cm-1": [2734, 2935], "kinetic_energy_percent": {"H": 93}}], "zero_point_energy_meV_per_atom": 128.5, "vibrational_free_energy_meV_per_atom": {"50 K": 128, "100 K": 127, "200 K": 120, "298 K": 108, "600 K": 44, "1000 K": -87}, "vibrational_entropy_J_per_K_mol_atoms": {"50 K": 0.9, "100 K": 3.6, "200 K": 9.3, "298 K": 14.2, "600 K": 26.0, "1000 K": 36.7}, "isochoric_heat_capacity_J_per_K_mol_atoms": {"50 K": 2.2, "100 K": 5.9, "200 K": 10.7, "298 K": 14.0, "600 K": 19.5, "1000 K": 22.2}, "isochoric_specific_heat_at_298_K_J_per_g_K": 0.725, "mean_on_site_force_constant_N_per_m": {"Fe": 161, "H": 191, "P": 1050, "O": 408}, "rms_displacement_along_one_axis_at_298_K_Å": {"Fe": 0.085, "H": 0.146, "P": 0.079, "O": 0.105}, "rms_displacement_along_one_axis_at_0_K_Å": {"Fe": 0.044, "H": 0.123, "P": 0.042, "O": 0.061}, "rms_displacement_by_axis_at_298_K_Å": {"Fe": {"a": 0.085, "b": 0.079, "c": 0.09}, "H": {"a": 0.158, "b": 0.13, "c": 0.151}, "P": {"a": 0.077, "b": 0.073, "c": 0.083}, "O": {"a": 0.108, "b": 0.092, "c": 0.111}}}, "ground_state": {"method": "r²SCAN+U", "program": "dft", "energy_above_hull_meV_per_atom": 0, "magnetic_order": "antiferromagnetic"}, "notes_on_the_results": {"notes": ["The zone's boundary is listed only where a wave doubles the cell. The softest mode there has 54% of its kinetic energy on O, 29% on P and 16% on Fe. O moves furthest.", "The forces are those of its calculated antiferromagnetic order at 0 K."]}, "run_times": {"this_property": ["r²SCAN+U single point, 172 runs (spin-polarised): from 22 s (48 atoms, 32 k-points) to 3.5 min (96 atoms, 16 k-points) on 16 vCPUs, summing to 3.7 h.", "PBEsol+U single point, 3 runs (48 atoms, spin-polarised): from 10 s (24 k-points) to 31 s (72 k-points) on 16 vCPUs, summing to 57 s.", "PBEsol+U search for the lowest filling of the orbitals (48 atoms, 6 k-points, spin-polarised, light settings): 84 s on 4 vCPUs (Intel Xeon).", "PBEsol+U relaxation (48 atoms, 24 k-points, spin-polarised, 9 steps): 21 s on 16 vCPUs (AMD EPYC).", "PBEsol+U single point with band energies, 2 runs (48 atoms, 72 k-points, spin-polarised): 17 s (bands at 10 k-points) and 55 s (bands at 74 k-points) on 16 vCPUs.", "PBEsol+U DFPT permittivity and Born charges with their ground state (48 atoms, 24 k-points, further k-points of its own for the field's response, spin-polarised): 2.8 min on 16 vCPUs (Intel Xeon).", "phonopy, phonon spectrum and thermal properties from given force constants (24 atoms): 7 s on 4 vCPUs (AMD EPYC).", "phonopy, phonon density of states from given force constants (24 atoms): 3 s on 4 vCPUs (AMD EPYC).", "phonopy, phonon dispersion from given force constants (24 atoms): 1 s on 4 vCPUs (AMD EPYC).", "Together these used 61 vCPU-hours."]}}